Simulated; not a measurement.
{"formula": "Sb2TeSe2", "space_group": "R3m", "property": "point defect", "of": {"defect": "interstitial Se"}, "method": {"name": "r²SCAN+rVV10 supercell at one k-point, searched from several starting structures in PBEsol, corrected for its size, and set against HSE06's band edges", "program": "VASP 6.6.1, with our DFT code for the band edges and the permittivity, and pydefect 0.10.1 for the correction", "known_error": "This sort of defect wasn't checked systematically, but donors' levels deeper than 0.1 eV were 0.4 eV from measured ones on average, and anion vacancies' 0.6 eV; formation energies were 0.5 eV off for Schottky and Frenkel pairs, nearly all in halides, and a like calculation of neutral oxygen vacancies was 0.8 eV off."}, "notes": ["Charges from +2 to −2 were calculated, in a supercell of 50 atoms whose images lie 10.9 Å apart. There, at one mean-value k-point, away from Γ, VASP relaxed 17 defect structures with PBEsol, and then, with r²SCAN+rVV10, the best at each charge that the defect held. A relaxation stops, often at its first step in the second functional, once it is predicted to gain under 4 meV more in the first or 8 meV in the second, and that gain is counted. One that runs out of steps may have up to 50 meV left. The size correction (after Kumagai and Oba) uses a static permittivity of 21 to 189 by axis.", "The remaining notes are on the crystal's structure and ground state.", "The ground state's two gaps alone don't show whether spin–orbit coupling has inverted the bands.", "Without spin–orbit coupling, a narrow gap in r²SCAN+rVV10 of a compound of Sb, Te, Hg or Tl can be too wide as well as too narrow.", "With spin–orbit coupling a gap in r²SCAN+rVV10 is usually too narrow, unless the bands are inverted, so it needn't be nearer the real one than the gap without."], "caution": "Some of these results are doubtful; see the notes after them.", "structure": {"cell": {"a": 4.116, "c": 29.679}, "sites": [["Sb", "3a", 0, 0, 0], ["Sb", "3a", 0, 0, 0.2097], ["Te", "3a", 0, 0, 0.3928], ["Se", "3a", 0, 0, 0.6041], ["Se", "3a", 0, 0, 0.8258]], "relaxed_in": "r²SCAN+rVV10", "starting_structure": "a calculated one from the Materials Project"}, "values": {"host_band_gap_eV": 0.64, "stable_charges": [0], "transition_levels": [], "formation_energy_with_fermi_level_at_valence_band_top_eV": {"+2": 1.77, "0": 1.53, "-2": 3.63}, "formation_energy_with_fermi_level_in_mid_gap_eV": 1.53, "growth_for_these_energies": {"favours_the_defect": "most", "chemical_potentials_from_elements_at_0_K_eV": {"Se": -0.24}, "in_equilibrium_with": ["the phases into which the crystal would decompose, in its place", "elemental Te", "solid Sb₂Se₃ from the Materials Project"]}, "opposite_growth": {"chemical_potentials_from_elements_at_0_K_eV": {"Se": -0.48}, "in_equilibrium_with": ["the phases into which the crystal would decompose, in its place", "elemental Sb", "solid Sb₂Te₂Se from the Materials Project"], "adds_to_formation_energy_eV": 0.24}}, "ground_state": {"method": "r²SCAN+rVV10", "program": "our DFT code", "energy_above_hull_meV_per_atom": 9, "magnetic_order": "none"}, "notes_on_the_results": {"notes": ["Aligned by the mean electrostatic potential, HSE06's valence-band top lies 0.07 eV below r²SCAN+rVV10's, and its conduction-band bottom 0.03 eV above r²SCAN+rVV10's, whose gap is 0.54 eV with the supercell's settings. These values leave out spin–orbit coupling, which narrows the ground state's gap by 0.33 eV. Unless it is said below, a deep level stays put while those edges move, so its depth changes by that edge's shift.", "The defect is neutral at every Fermi level, with no level in the gap. No positive state was found to be stable in the gap (though the crossing (+2/0) lies only 0.12 eV inside the valence band). No negative state was found to be stable in the gap (though the crossing (0/−2) lies only 0.41 eV inside the conduction band).", "At a charge of 0, it has 1 Se at 2.34 Å and 1 Sb at 2.62 Å, and one Se atom has moved 1.0 Å away from it.", "At a charge of +2 it or the atoms near it can rearrange, but the best such structure that was found misses being stable by 0.24 eV where it comes nearest: it has 1 Se at 2.35 Å and 2 Te at 2.69 to 2.79 Å.", "These energies put the crystal 9 meV per atom above its competing phases of other formulas, which is within the functional's error, so it is taken as level with them, which narrows the chemical potentials' range or fixes them. From its element at 0 K, whatever else that would form, it costs 0.24 eV less.", "These further numbers aren't settled. A state at a charge of +1 isn't counted, since a carrier is too loosely held for this method to be trusted on its energy. If it is counted, then by r²SCAN+rVV10's own states, at +2, +1, 0 and −2, (+1/0) lies 0.02 eV above the valence-band top. A carrier in a wide orbital is counted from its band edge there, and moves with it from r²SCAN to HSE06. The energy of so spread a hole depends on the cell. At its one k-point, the perfect crystal's highest filled level lies 0.11 eV below the valence-band top.", "At a charge of −2, where it isn't stable, the last carriers may be the band's own, which only so small a cell holds near the defect. Only its likeliest places were calculated, so a lower one may have been missed. Only the nearest neighbours are listed, so longer bonds may be left out.", "The remaining notes are on the crystal's structure and ground state.", "Learned potentials relaxed some other structures of this formula and put them higher, and DFT didn't calculate them, so one may still be lower."]}, "run_times": {"this_property": ["Our DFT code, r²SCAN single point, 2 runs (5 atoms): 7 s (100 k-points) and 10 s (338 k-points) on 4 vCPUs (AMD EPYC).", "Our DFT code, r²SCAN single point with band energies, 4 runs (5 atoms): from 7 s (144 k-points, bands at 4 k-points) to 17 s (200 k-points, bands at 104 k-points) on 4 vCPUs (AMD EPYC), summing to 45 s.", "Our DFT code, HSE06 single point with band energies (5 atoms, 121 k-points, bands at 8 k-points): 1.9 min on 16 vCPUs (AMD EPYC).", "Our DFT code, r²SCAN DFPT Γ-point phonons, permittivity and Born charges with their ground state (5 atoms, 338 k-points, 3,267-point k-mesh for the density and further k-points of its own for the field's response): 74 s on 16 vCPUs (AMD EPYC).", "pydefect, finite-size charge corrections, 15 runs: 2 to 5 s each on 4 vCPUs, summing to 52 s.", "Its runs, timed or not, include those on the perfect crystal, and any on an element, but not those behind its hull of competing phases."]}}